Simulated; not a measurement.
{"material": "Fm-3m HfB₁₂(111) on Pmmn Ag₃Sn(100)", "family": "joints between two conductors", "design": {"substrate": "Ag3Sn", "film": "HfB12", "fit": 1}, "method": "One abrupt interface between two stoichiometric slabs in vacuum, at 0 K, with the film strained to the substrate. Indices are on the axes of each space group's standard setting. Each crystal was relaxed beforehand in r²SCAN+rVV10 in VASP. The learned potential PET-MAD ranked its faces and endings, and with D3 chose the arrangement, and but for magnetic metals and some other magnets set the film's thinning and inner displacements and each slab's far face, which DFT holds as they are. r²SCAN+rVV10 in our DFT code (PAW, 480 eV, dipole correction) relaxed up to 6 Å on each side of the interface, and the same atoms of each slab alone, for up to three pairs of endings. The values are those of the pair with the highest work of separation less the cost of its two cuts, which is the potential's less what the bare slabs gain in DFT.", "check_against_measurements": {"summary": "The works were compared with published values for 30 pairs. The 6 pairs of solid elements, whose values rest on estimated surface energies, were 0.27 J/m² off (root mean square), but the 24 of a metal on a carbide, nitride or boride, mostly measured as liquid drops and then raised by 28% (the median by which the solid metals' calculated surface energies exceed their liquids' measured surface tensions), were 1.3 J/m² too high on average, and their differences hardly beat predicting none (1.15 against 1.26 J/m²). The work functions of 41 faces, nearly all of elements, were 0.31 eV off, and 0.11 eV too low on average. Works between other compounds, and the distance, are unchecked. About a fifth of the library was added after this comparison: most of its magnets, ordered alloys and semimetals, every crystal of over 24 atoms, and those with Pr, Nd or a noble gas.", "properties": {"work of separation": {"bar": "missed, with an error in a change of 1.18 J/m², against a bar of 0.45 and 1.44 for predicting no change", "least_change_taken_as_resolved": "1.45 J/m²"}, "contact potential": {"bar": "missed, with an error in a change of 0.41 eV, against a bar of 0.30 and 0.82 for predicting no change", "least_change_taken_as_resolved": "0.45 eV"}}}, "warnings": ["Nothing tests how far the two crystals would react in time, or whether this interface could be grown. Other faces, endings or oxygen contents can give very different values."], "substrate": {"formula": "Ag3Sn", "space_group": "Pmmn", "lattice_lengths_A": [4.764, 6.022, 5.165], "face": "(100)", "cells_in_the_ending": 1, "outer_planes_before_relaxing": "Ag₃Sn, Ag₃Sn at 2.4 Å", "on_the_relaxed_bare_face": "each element's outermost atom lies at a depth of 0.0 Å for Sn and 0.2 Å for Ag", "bare_work_function_eV": 4.61}, "film": {"formula": "HfB12", "space_group": "Fm-3m", "lattice_lengths_A": [7.364, 7.364, 7.364], "face": "(111)", "cells_in_the_ending": 1, "outer_planes_before_relaxing": "B₃, Hf at 0.7 Å, B₃ at 1.4 Å, B₆ at 2.8 Å", "on_the_relaxed_bare_face": "each element's outermost atom lies at a depth of 0.0 Å for B and 0.8 Å for Hf", "note": "The lattice lengths are the unstrained crystal's, and the bare levels the strained film's.", "bare_work_function_eV": 5.37}, "fit": "4 cells of HfB₁₂(111) on 3 of Ag₃Sn(100), with [10-1] along [001], in 93.3 Å² and 216 atoms; the film is strained by +0.1% and −0.8% in the plane and +0.2% along its normal", "values": {"work_of_separation_J_per_m2": 2.13, "shortest_distance_across_A": 2.26, "contact_potential_eV": 0.76}, "standard_errors": {}, "definitions": {"work_of_separation_J_per_m2": "The energy to part the interface into two relaxed slabs, with the film still strained.", "shortest_distance_across_A": "The shortest distance between an atom of the substrate and one of the film.", "contact_potential_eV": "The film's work function less the substrate's, on the bare faces that join."}, "search": ["the learned potential PET-MAD, with D3's dispersion, relaxed 32 placings of 2 pairs of endings, and has a work of separation of 2.37 J/m² for this one", "Ag₃Sn ends, before relaxing and in one cell of its face, in Ag₃Sn, Ag₃Sn at 2.4 Å", "HfB₁₂ ends, before relaxing and in one cell of its face, in B₃, Hf at 0.7 Å, B₃ at 1.4 Å, B₆ at 2.8 Å"], "other_endings": ["in the same DFT with HfB₁₂ ending in B₆, B₃ at 1.4 Å, Hf at 2.1 Å, B₃ at 2.8 Å, which ranks 0.10 J/m² behind: contact potential +1.28 eV and work of separation 2.01 J/m², with a bare work function of 5.89 eV for HfB₁₂ and B–Ag nearest across (its joined cell's furthest atom, of B, moved 0.38 Å)"], "bonding": "shortest distance across 2.26 Å (B–Ag, the film's atom first); contacts within 1.17 times their covalent radii and 0.7 Å of both atoms' shortest: B–Ag 16.1 per nm² at 2.26–2.66 Å, B–Sn 3.2 per nm² at 2.35–2.36 Å", "structure": {"cell_A": [[5.165, 0.0, 0.0], [0.0, 18.065, 0.0], [0.0, 0.0, 38.4]], "symbols": "Ag Ag Ag Sn Ag Ag Ag Sn Ag Ag Ag Sn Ag Ag Ag Sn Ag Ag Ag Sn Ag Ag Ag Sn Ag Ag Ag Sn Ag Ag Ag Sn Ag Ag Ag Sn Ag Ag Ag Sn Ag Ag Ag Sn Ag Ag Ag Sn Ag Ag Ag Sn Ag Ag Ag Sn Ag Ag Ag Sn B B B B B B B B B Hf B B B B B B B B B B B B Hf B B B B B B B B B B B B Hf B B B B B B B B B B B B Hf B B B B B B B B B B B B Hf B B B B B B B B B B B B Hf B B B B B B B B B B B B Hf B B B B B B B B B B B B Hf B B B B B B B B B B B B Hf B B B B B B B B B B B B Hf B B B B B B B B B B B B Hf B B B B B B B B B B B B Hf B B B", "substrate_atoms": 60, "positions_from_the_learned_potential_A": [[0.9, 3.01, 7.84], [3.45, 4.54, 7.85], [3.45, 1.49, 7.85], [0.9, 0.0, 7.6], [4.31, 0.0, 10.2], [1.71, 4.56, 10.19], [1.71, 1.46, 10.19], [4.27, 3.01, 10.21], [0.89, 3.01, 12.6], [3.42, 4.52, 12.6], [3.42, 1.51, 12.6], [0.87, 0.0, 12.6], [4.29, 0.0, 15.08], [1.67, 4.55, 14.99], [1.75, 1.52, 15.0], [4.28, 2.99, 14.94], [0.8, 3.03, 17.34], [3.44, 4.46, 17.28], [3.43, 1.71, 17.48], [1.11, 0.04, 17.44], [0.9, 9.03, 7.84], [3.45, 10.56, 7.85], [3.45, 7.51, 7.85], [0.9, 6.02, 7.6], [4.31, 6.02, 10.2], [1.71, 10.58, 10.19], [1.71, 7.48, 10.19], [4.27, 9.03, 10.21], [0.89, 9.03, 12.6], [3.42, 10.54, 12.6], [3.42, 7.53, 12.6], [0.87, 6.02, 12.6], [4.2, 6.01, 14.94], [1.79, 10.47, 14.97], [1.72, 7.51, 14.99], [4.32, 9.01, 14.97], [1.05, 9.03, 17.54], [3.51, 10.58, 17.38], [3.26, 7.4, 17.41], [0.6, 6.21, 17.34], [0.9, 15.05, 7.84], [3.45, 16.58, 7.85], [3.45, 13.53, 7.85], [0.9, 12.05, 7.6], [4.31, 12.04, 10.2], [1.71, 16.6, 10.19], [1.71, 13.51, 10.19], [4.27, 15.06, 10.21], [0.89, 15.05, 12.6], [3.42, 16.56, 12.6], [3.42, 13.55, 12.6], [0.87, 12.04, 12.6], [4.26, 12.04, 14.95], [1.7, 16.6, 15.0], [1.71, 13.56, 15.05], [4.25, 15.07, 14.95], [0.77, 15.21, 17.37], [3.34, 16.33, 17.43], [3.64, 13.48, 17.36], [0.87, 11.86, 17.28], [2.29, 0.18, 30.51], [0.57, 0.32, 30.44], [3.13, 1.65, 30.46], [2.17, 3.1, 30.39], [4.81, 1.71, 30.8], [0.51, 3.21, 30.79], [3.45, 17.52, 29.17], [4.39, 1.05, 29.16], [0.01, 17.58, 29.03], [1.76, 1.49, 28.26], [2.64, 17.07, 27.75], [4.35, 1.99, 27.74], [0.88, 17.07, 27.71], [2.59, 3.0, 26.28], [0.93, 3.0, 26.28], [0.88, 0.02, 26.28], [0.06, 1.47, 26.28], [2.64, 0.02, 26.28], [3.46, 1.47, 26.28], [3.46, 2.49, 24.83], [1.76, 17.57, 24.83], [0.06, 2.5, 24.83], [4.34, 18.06, 24.15], [2.63, 1.99, 23.46], [1.72, 0.47, 23.46], [0.85, 2.0, 23.45], [5.11, 1.48, 22.03], [3.43, 1.51, 21.91], [3.5, 16.57, 22.05], [2.66, 18.02, 22.07], [0.1, 16.58, 22.02], [0.92, 18.05, 21.9], [0.69, 1.17, 20.51], [1.92, 2.45, 20.53], [2.4, 0.74, 20.54], [4.33, 3.19, 20.12], [4.85, 0.74, 19.17], [4.48, 17.1, 19.27], [3.22, 0.16, 19.14], [4.87, 13.73, 30.51], [3.15, 13.87, 30.44], [0.55, 15.2, 30.46], [4.75, 16.65, 30.39], [2.23, 15.26, 30.8], [3.09, 16.75, 30.79], [0.87, 13.0, 29.17], [1.8, 14.6, 29.16], [2.6, 13.07, 29.03], [4.34, 15.04, 28.26], [0.06, 12.55, 27.75], [1.77, 15.54, 27.74], [3.46, 12.55, 27.71], [0.01, 16.55, 26.28], [3.51, 16.55, 26.28], [3.46, 13.57, 26.28], [2.64, 15.02, 26.28], [0.06, 13.57, 26.28], [0.88, 15.02, 26.28], [0.88, 16.04, 24.83], [4.34, 13.06, 24.83], [2.64, 16.04, 24.83], [1.76, 13.54, 24.15], [0.05, 15.59, 23.48], [4.38, 14.03, 23.48], [3.48, 15.55, 23.49], [2.61, 15.04, 22.07], [0.94, 15.02, 22.08], [0.87, 12.0, 21.95], [0.06, 13.48, 22.03], [2.62, 12.07, 22.05], [3.47, 13.52, 22.05], [3.48, 14.59, 20.6], [4.42, 16.07, 20.58], [0.06, 14.51, 20.6], [1.81, 16.35, 20.16], [2.61, 14.09, 19.28], [1.9, 12.55, 19.21], [0.95, 14.0, 19.3], [2.29, 9.22, 30.51], [0.57, 9.35, 30.44], [3.13, 10.68, 30.46], [2.17, 12.14, 30.39], [4.81, 10.74, 30.8], [0.51, 12.24, 30.79], [3.45, 8.48, 29.17], [4.39, 10.08, 29.16], [0.01, 8.55, 29.03], [1.76, 10.52, 28.26], [2.64, 8.04, 27.75], [4.35, 11.03, 27.74], [0.88, 8.04, 27.71], [2.59, 12.04, 26.28], [0.93, 12.04, 26.28], [0.88, 9.05, 26.28], [0.06, 10.51, 26.28], [2.64, 9.05, 26.28], [3.46, 10.5, 26.28], [3.46, 11.52, 24.83], [1.76, 8.54, 24.83], [0.06, 11.53, 24.83], [4.34, 9.03, 24.15], [2.63, 11.02, 23.46], [1.73, 9.5, 23.46], [0.86, 11.03, 23.46], [5.11, 10.51, 22.05], [3.44, 10.54, 21.93], [3.52, 7.53, 22.04], [2.66, 8.98, 22.06], [0.12, 7.56, 22.01], [0.93, 9.03, 21.9], [0.71, 10.22, 20.53], [1.92, 11.51, 20.54], [2.41, 9.79, 20.55], [4.34, 12.23, 20.12], [4.84, 9.79, 19.22], [4.55, 8.07, 19.22], [3.26, 9.18, 19.2], [4.87, 4.7, 30.51], [3.15, 4.83, 30.44], [0.55, 6.17, 30.46], [4.75, 7.62, 30.39], [2.23, 6.23, 30.8], [3.09, 7.72, 30.79], [0.87, 3.97, 29.17], [1.8, 5.57, 29.16], [2.6, 4.04, 29.03], [4.34, 6.01, 28.26], [0.06, 3.52, 27.75], [1.77, 6.51, 27.74], [3.46, 3.52, 27.71], [0.01, 7.52, 26.28], [3.51, 7.52, 26.28], [3.46, 4.54, 26.28], [2.64, 5.99, 26.28], [0.06, 4.54, 26.28], [0.88, 5.99, 26.28], [0.88, 7.01, 24.83], [4.34, 4.03, 24.83], [2.64, 7.01, 24.83], [1.76, 4.51, 24.15], [0.06, 6.55, 23.47], [4.39, 4.99, 23.48], [3.49, 6.52, 23.49], [2.62, 6.01, 22.07], [0.95, 5.99, 22.06], [0.87, 2.97, 21.94], [0.07, 4.45, 22.02], [2.62, 3.04, 22.04], [3.48, 4.49, 22.06], [3.52, 5.57, 20.61], [4.46, 7.04, 20.56], [0.1, 5.47, 20.57], [1.83, 7.33, 20.14], [2.66, 5.03, 19.32], [1.95, 3.54, 19.23], [0.96, 4.95, 19.23]], "relaxed_positions_A": [[0.9, 3.01, 7.84], [3.45, 4.54, 7.85], [3.45, 1.49, 7.85], [0.9, 0.0, 7.6], [4.31, 0.0, 10.2], [1.71, 4.56, 10.19], [1.71, 1.46, 10.19], [4.27, 3.01, 10.21], [0.89, 3.01, 12.6], [3.42, 4.52, 12.6], [3.42, 1.51, 12.6], [0.87, 0.0, 12.6], [4.27, 0.0, 15.07], [1.69, 4.55, 14.99], [1.76, 1.52, 15.0], [4.27, 2.98, 14.97], [0.83, 3.03, 17.34], [3.46, 4.5, 17.31], [3.43, 1.71, 17.51], [1.1, 0.05, 17.4], [0.9, 9.03, 7.84], [3.45, 10.56, 7.85], [3.45, 7.51, 7.85], [0.9, 6.02, 7.6], [4.31, 6.02, 10.2], [1.71, 10.58, 10.19], [1.71, 7.48, 10.19], [4.27, 9.03, 10.21], [0.89, 9.03, 12.6], [3.42, 10.54, 12.6], [3.42, 7.53, 12.6], [0.87, 6.02, 12.6], [4.2, 6.02, 14.95], [1.79, 10.48, 15.0], [1.72, 7.53, 14.99], [4.31, 9.03, 14.95], [0.99, 9.0, 17.49], [3.5, 10.58, 17.42], [3.3, 7.44, 17.4], [0.67, 6.17, 17.31], [0.9, 15.05, 7.84], [3.45, 16.58, 7.85], [3.45, 13.53, 7.85], [0.9, 12.05, 7.6], [4.31, 12.04, 10.2], [1.71, 16.6, 10.19], [1.71, 13.51, 10.19], [4.27, 15.06, 10.21], [0.89, 15.05, 12.6], [3.42, 16.56, 12.6], [3.42, 13.55, 12.6], [0.87, 12.04, 12.6], [4.25, 12.04, 14.96], [1.71, 16.58, 15.0], [1.71, 13.56, 15.04], [4.25, 15.07, 14.98], [0.76, 15.19, 17.41], [3.34, 16.34, 17.44], [3.6, 13.48, 17.36], [0.86, 11.88, 17.28], [2.29, 0.19, 30.58], [0.57, 0.32, 30.51], [3.13, 1.66, 30.53], [2.16, 3.11, 30.46], [4.81, 1.71, 30.87], [0.5, 3.21, 30.86], [3.45, 17.52, 29.24], [4.38, 1.06, 29.23], [0.01, 17.59, 29.09], [1.76, 1.5, 28.32], [2.64, 17.07, 27.81], [4.35, 2.0, 27.81], [0.88, 17.07, 27.77], [2.59, 3.01, 26.35], [0.93, 3.01, 26.35], [0.88, 0.03, 26.35], [0.05, 1.48, 26.34], [2.64, 0.02, 26.34], [3.46, 1.48, 26.34], [3.46, 2.5, 24.9], [1.75, 17.58, 24.9], [0.05, 2.5, 24.9], [4.34, 18.06, 24.22], [2.62, 2.01, 23.52], [1.75, 0.47, 23.52], [0.85, 1.99, 23.51], [5.11, 1.5, 22.07], [3.44, 1.51, 21.99], [3.51, 16.57, 22.11], [2.66, 18.0, 22.12], [0.11, 16.59, 22.07], [0.93, 18.06, 21.96], [0.72, 1.14, 20.56], [1.9, 2.47, 20.6], [2.43, 0.76, 20.61], [4.34, 3.18, 20.13], [4.91, 0.69, 19.22], [4.45, 17.06, 19.32], [3.26, 0.17, 19.23], [4.87, 13.74, 30.58], [3.15, 13.87, 30.51], [0.55, 15.2, 30.53], [4.75, 16.66, 30.46], [2.23, 15.26, 30.87], [3.09, 16.76, 30.86], [0.87, 13.0, 29.24], [1.8, 14.6, 29.23], [2.6, 13.07, 29.09], [4.34, 15.04, 28.32], [0.06, 12.56, 27.81], [1.77, 15.55, 27.81], [3.46, 12.56, 27.77], [0.0, 16.56, 26.35], [3.51, 16.56, 26.35], [3.46, 13.57, 26.35], [2.64, 15.03, 26.34], [0.05, 13.57, 26.34], [0.88, 15.02, 26.34], [0.88, 16.04, 24.9], [4.34, 13.06, 24.9], [2.64, 16.05, 24.9], [1.76, 13.55, 24.22], [0.05, 15.6, 23.54], [4.37, 14.03, 23.54], [3.47, 15.55, 23.56], [2.61, 15.04, 22.12], [0.94, 15.03, 22.13], [0.88, 12.02, 22.04], [0.07, 13.49, 22.1], [2.64, 12.07, 22.09], [3.48, 13.52, 22.09], [3.48, 14.57, 20.66], [4.42, 16.06, 20.65], [0.06, 14.51, 20.67], [1.79, 16.34, 20.15], [2.62, 14.1, 19.3], [1.88, 12.56, 19.28], [0.96, 14.02, 19.37], [2.29, 9.22, 30.58], [0.57, 9.35, 30.51], [3.13, 10.69, 30.53], [2.16, 12.14, 30.46], [4.81, 10.75, 30.87], [0.5, 12.24, 30.86], [3.45, 8.49, 29.24], [4.38, 10.09, 29.23], [0.01, 8.56, 29.09], [1.76, 10.53, 28.32], [2.64, 8.04, 27.81], [4.35, 11.03, 27.81], [0.88, 8.04, 27.77], [2.59, 12.04, 26.35], [0.93, 12.04, 26.35], [0.88, 9.06, 26.35], [0.05, 10.51, 26.34], [2.64, 9.06, 26.34], [3.46, 10.51, 26.34], [3.46, 11.53, 24.9], [1.75, 8.55, 24.9], [0.05, 11.53, 24.9], [4.34, 9.03, 24.22], [2.62, 11.05, 23.52], [1.76, 9.5, 23.51], [0.85, 11.01, 23.52], [5.11, 10.53, 22.09], [3.44, 10.54, 22.01], [3.52, 7.52, 22.08], [2.67, 8.96, 22.12], [0.12, 7.57, 22.07], [0.94, 9.04, 21.95], [0.71, 10.19, 20.58], [1.88, 11.52, 20.61], [2.42, 9.81, 20.63], [4.36, 12.22, 20.13], [4.87, 9.75, 19.28], [4.51, 8.07, 19.3], [3.27, 9.22, 19.28], [4.87, 4.7, 30.58], [3.15, 4.84, 30.51], [0.55, 6.17, 30.53], [4.75, 7.62, 30.46], [2.23, 6.23, 30.87], [3.09, 7.73, 30.86], [0.87, 3.97, 29.24], [1.8, 5.57, 29.23], [2.6, 4.04, 29.09], [4.34, 6.01, 28.32], [0.06, 3.52, 27.81], [1.77, 6.51, 27.81], [3.46, 3.52, 27.77], [0.0, 7.52, 26.35], [3.51, 7.52, 26.35], [3.46, 4.54, 26.35], [2.64, 5.99, 26.34], [0.05, 4.54, 26.34], [0.88, 5.99, 26.34], [0.88, 7.01, 24.9], [4.34, 4.03, 24.9], [2.64, 7.02, 24.9], [1.76, 4.51, 24.22], [0.06, 6.57, 23.53], [4.38, 5.0, 23.53], [3.48, 6.52, 23.55], [2.61, 6.01, 22.12], [0.94, 6.0, 22.1], [0.88, 2.98, 22.02], [0.07, 4.45, 22.07], [2.63, 3.04, 22.1], [3.48, 4.48, 22.11], [3.52, 5.55, 20.67], [4.47, 7.03, 20.62], [0.1, 5.46, 20.62], [1.8, 7.34, 20.13], [2.66, 5.01, 19.38], [1.96, 3.51, 19.27], [0.96, 4.93, 19.28]], "largest_force_eV_per_A": 0.026}, "run_times": ["structure search with the learned potential PET-MAD and D3 (216 atoms): 900 s on 16 vCPUs (AMD EPYC).", "r²SCAN+rVV10 relaxation of a slab in our DFT code, 5 runs (60 to 216 atoms): 80 to 3,046 s each on 16 vCPUs (AMD EPYC, Intel Xeon).", "r²SCAN+rVV10 single point of a slab in our DFT code, 5 runs (60 to 216 atoms): 58 to 376 s each on 16 vCPUs (AMD EPYC)."]}